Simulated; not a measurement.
{"formula": "Zr2V3Si", "space_group": "P6_3/mmc", "property": "relaxed structure and formation energy", "method": {"name": "r²SCAN", "program": "our DFT code", "known_error": "On magnetic metals in our tests, it missed measured formation enthalpies by 0.08 eV per atom and volumes by 2% on average. Its competing phases and elements may have used any of our builds. Put on one zero, their energies agreed within 0.13 meV per atom in nine of ten, but about one magnetic run in fifty ended in another state."}, "notes": ["A learned potential took the relaxation's first steps, and DFT finished it. No distortion of lower symmetry was looked for, except any that an order of spins or orbitals brings, so the crystal may be unstable against one.", "The hull is built from a list of measured and predicted phases of these elements, in the same method. Most of those were relaxed by a learned potential and then loosely by DFT, which in a few left the potential's cell as it was.", "In our tests the cohesive energies of 22 transition metals missed by 0.4 eV per atom on average, and a compound carries its elements' errors in proportion.", "The states at the Fermi level are averaged over about 0.1 eV.", "The formation energy is relative to ω-Zr (lower in r²SCAN than its usual form), bcc V and diamond Si.", "Our list of phases has no other structure of this formula, so none was compared.", "The relaxed crystal is itself among the listed phases, one from the Materials Project.", "r²SCAN can give a metal moments that are too large, or that the real one lacks, and can choose the wrong order."], "caution": "Some of these results are doubtful; see the notes after them.", "structure": {"cell": {"a": 5.209, "c": 8.552}, "sites": [["Zr", "4f", "1/3", "2/3", 0.0563], ["V", "6h", 0.8265, 0.653, 0.25], ["Si", "2a", 0, 0, 0]], "relaxed_in": "r²SCAN", "before_relaxation": {"source": "a calculated one from the Alexandria database", "space_group": "P6_3/mmc", "cell": {"a": 5.127, "c": 8.649}, "sites": [["Zr", "4f", "1/3", "2/3", 0.0586], ["V", "6h", 0.8266, 0.6532, 0.25], ["Si", "2a", 0, 0, 0]]}}, "values": {"formation_energy_eV_per_atom": -0.321, "energy_above_hull_meV_per_atom": 93, "cohesive_energy_eV_per_atom": 5.33, "band_gap_eV": 0.0, "states_at_fermi_level_per_eV_per_atom": 0.63, "unenhanced_sommerfeld_coefficient_mJ_per_K2_per_mol_of_atoms": 1.48, "density_g_per_cm3": 6.01, "volume_Å3_per_atom": 16.74, "magnetic_order": "ferrimagnetic", "kind_of_order_is_decided_in_this_method": true, "net_moment_μB_per_formula_unit": 1.09, "dimensions_of_bonding": 3, "is_polar": false, "nearest_neighbours_Å": {"V–V": 2.5, "V–Si": 2.65, "Zr–V": 2.99}, "neighbours": {"Zr": "9 V (3 at 2.99 and 6 at 3.09 Å), 3 Si at 3.05 Å and 4 Zr (3 at 3.16 and 1 at 3.31 Å)", "V": "4 V (2 at 2.50 and 2 at 2.71 Å), 2 Si at 2.65 Å and 6 Zr (2 at 2.99 and 4 at 3.09 Å) [icosahedron]", "Si": "6 V at 2.65 Å and 6 Zr at 3.05 Å [icosahedron]"}, "lowest_mixture_of_other_formulas": [{"formula": "Zr2Si", "space_group": "I4/mcm", "share_of_atoms": 0.5, "formation_energy_eV_per_atom": -0.827, "structure_is_from": "the Materials Project"}, {"formula": "V", "share_of_atoms": 0.5}], "energy_above_that_mixture_meV_per_atom": 93}, "repeats": [{"of": "relaxation and ground state", "report": ["VASP relaxed Zr₂V₃Si again in r²SCAN, from our DFT code's structure but with its own starting spins, with VASP's own PAW files and energies of the elements. Our DFT code's values are in brackets.", "It has space group P6_3/mmc, with a = 5.216 Å (5.209 Å), c = 8.544 Å (8.552 Å), and no atom shifted by more than 0.003 Å within the cell.", "Formation energy: −0.321 eV per atom (−0.321).", "Volume: 16.77 Å³ per atom (16.74).", "Gap: 0.00 eV (0.00).", "Net moment: 1.10 μB per formula unit (1.09).", "Largest site moment: 1.28 μB (1.27).", "Magnetism: ferrimagnetic, with a net moment of 1.10 μB per formula unit (μ₀M = 0.127 T). Spins are opposed in 2/3 of the V–V pairs at 2.50 Å and in 2/3 at 2.72 Å. The moments within atomic spheres, whose radii are about 0.4 of each atom's shortest bond and so grow with it, are Zr −0.04; V 1.13 and −1.28 μB.", "This is the lowest state found from 14 collinear starts. On the structure relaxed from parallel spins, rougher runs with fewer k-points give the states these energies in meV per V, by the share of V–V pairs that are opposed: this order (2/3 at 2.51 Å, 2/3 at 4.50 Å, 2/3 at 4.55 Å and none at 5.19 Å), −26; 2/3 at 2.51 Å, 2/3 at 4.50 Å, 1/3 at 4.55 Å and 27% at 5.19 Å, −25; 2/3 at 2.51 Å, 2/3 at 4.50 Å, 2/3 at 4.55 Å and 13% at 5.19 Å, −20; 2/3 at 2.51 Å, 2/3 at 4.50 Å, 1/3 at 4.55 Å and 2/5 at 5.19 Å, −17.0; parallel (0.9 μB on V), 0. With each relaxed and with the full k-points, this state lies 30 meV per V below parallel spins. The list leaves out further states, from −7.1 up.", "By our own fit to the orders' energies, the couplings compete. So a non-collinear order, which this search leaves out, is likely to be lower.", "This order shifts atoms by up to 0.02 Å, which is averaged out in the structure above."], "run_times": {"this_calculation": ["The learned potential PET-OMat, finite-difference Hessian to precondition DFT's relaxation, 7 runs: from 10 s (12 atoms) to 12 s (24 atoms) on 4 vCPUs, summing to 77 s."]}}], "notes_on_the_results": {"notes": ["A non-collinear magnetic order, of which none was calculated, is likely to be lower.", "In its magnetic order, a distortion shifts atoms by up to 0.02 Å, which is averaged out in the structure that is given."]}, "run_times": {"relaxation_and_ground_state": ["The learned potential PET-OMat, first guess at the structure, which DFT may not use (12 atoms): 12 s on 4 vCPUs (AMD EPYC).", "Our DFT code, r²SCAN single point, 17 runs (12 atoms): from 11 s (192 k-points, light settings) to 2.3 min (196 k-points, spin-polarised, light settings) on 4 vCPUs (Intel Xeon), summing to 14 min.", "Our DFT code, r²SCAN single point, 8 runs (spin-polarised): from 23 s (12 atoms, 600 k-points) to 2.0 min (12 atoms, 500 k-points) on 16 vCPUs (Intel Xeon), summing to 7.0 min.", "Our DFT code, r²SCAN relaxation, 6 runs (12 atoms, spin-polarised): from 12 s (320 k-points, 6 steps) to 3.0 min (320 k-points, 8 steps) on 16 vCPUs, summing to 6.3 min.", "Our DFT code, r²SCAN single point, 2 runs (24 atoms, 96 k-points, spin-polarised, light settings): 2.6 to 5.5 min each on 16 vCPUs (Intel Xeon).", "Our DFT code, r²SCAN single point (12 atoms, 196 k-points, spin-polarised, light settings): 12 min on 4 vCPUs (Intel Xeon).", "Our DFT code, r²SCAN single point with band energies (12 atoms, 500 k-points, bands at 193 k-points, spin-polarised): 60 s on 16 vCPUs (Intel Xeon).", "Together these used 7.7 vCPU-hours."]}}